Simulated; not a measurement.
{"formula": "Eu3Au2", "space_group": "R-3", "property": "magnetic ground state among collinear orders", "method": {"name": "r²SCAN", "program": "dft", "known_error": "On compounds whose moments are Eu's in our tests, it told rightly whether a magnet has a net moment or is an antiferromagnet in 40 of 65, gave a net moment to 25 of the 51 antiferromagnets, and gave moments to all 6 that have no magnetic order. Its competing phases and elements may have used any of our builds. Put on one zero, their energies agreed within 0.13 meV per atom in nine of ten, but about one magnetic run in fifty ended in another state."}, "notes": ["The moments are spins alone, and a site's is that within a sphere whose radius is about 0.4 of its atom's shortest bond.", "A label such as Eu1 counts that element's sites, in the structure's order.", "The values with spin–orbit coupling rest on a further run, with no atom moved and the spins started along c. All the others leave it out.", "The polarisation is averaged over about 0.1 eV.", "Eu's filled 4f levels lie too high, and can add states of one spin at the Fermi level, so the polarisation may be far too large.", "r²SCAN puts Eu's filled 4f levels too high, which narrows the gap of a compound of divalent Eu or closes it, and its volume can be 5% too small.", "r²SCAN can choose the wrong magnetic order in a metal."], "caution": "Some of these results are doubtful; see the notes after them.", "values": {"magnetic_order": "ferromagnetic", "kind_of_order_is_decided_in_this_method": true, "net_moment_μB_per_formula_unit": 22.25, "magnetisation_T": 1.75, "site_moments_μB": {"Eu1": 6.9, "Eu2": 6.89, "Eu3": 6.92}, "spin_polarisation_at_fermi_level_percent": 63, "with_spin_orbit": {"sizes_of_spin_moments_μB": {"Eu": 6.86}, "net_spin_moment_μB_per_formula_unit": 22.07}, "without_it_on_the_same_k_points": {"sizes_of_spin_moments_μB": {"Eu": 6.91}, "net_spin_moment_μB_per_formula_unit": 22.21}, "list_of_orders": [{"order": "parallel spins", "energy_meV_per_magnetic_atom": 0}, {"order": "spins opposed in all of the Eu1–Eu2 pairs at 3.59 Å, none of the Eu2–Eu3 pairs at 3.73 Å and all of the Eu1–Eu3 pairs at 3.75 Å", "energy_meV_per_magnetic_atom": 13.4}, {"order": "spins opposed in half of the Eu1–Eu2 pairs at 3.59 Å, all of the Eu2–Eu3 pairs at 3.73 Å and half of the Eu1–Eu3 pairs at 3.75 Å", "energy_meV_per_magnetic_atom": 26}]}, "structure": {"cell": {"a": 9.278, "c": 17.944}, "sites": [["Eu", "3a", 0, 0, 0], ["Eu", "6c", 0, 0, 0.1999], ["Eu", "18f", 0.0053, 0.2526, 0.5929], ["Au", "18f", 0.022, 0.6119, 0.5687]], "relaxed_in": "r²SCAN", "starting_structure": "a calculated one from the Materials Project"}, "ground_state": {"method": "r²SCAN", "program": "dft", "energy_above_hull_meV_per_atom": 0}, "notes_on_the_results": {"notes": ["By their coarse meshes of k-points, the list's energies can be several meV off.", "This is the lowest state found from 13 collinear starts. The list's distances and energies, per Eu, are from rougher runs with fewer k-points, on the structure relaxed from parallel spins. With the two compared states relaxed and with the full k-points, the best other state lies 12.3 meV per Eu higher. The list leaves out further states, from +31 up."]}}